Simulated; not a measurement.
{"formula": "Ni4CuGe", "space_group": "C2/m", "property": "relaxed structure and formation energy", "method": {"name": "r²SCAN", "program": "dft", "known_error": "On alloys and other crystals with few anions or none in our tests, it missed measured formation enthalpies by 0.05 eV per atom and volumes by 1.5% on average. Its competing phases and elements may have used any of our builds. Put on one zero, their energies agreed within 0.13 meV per atom in nine of ten, but about one magnetic run in fifty ended in another state."}, "notes": ["A learned potential took the relaxation's first steps, and DFT finished it. No distortion of lower symmetry was looked for, except any that an order of spins or orbitals brings, so the crystal may be unstable against one.", "The hull is built from a list of measured and predicted phases of these elements, in the same method. Most of those were relaxed by a learned potential and then loosely by DFT, which in a few left the potential's cell as it was.", "In our tests the cohesive energies of 22 transition metals missed by 0.4 eV per atom on average, and a compound carries its elements' errors in proportion.", "The states at the Fermi level are averaged over about 0.1 eV.", "A label such as Ni1 counts that element's sites, in the structure's order.", "The formation energy is relative to ferromagnetic fcc Ni, fcc Cu and diamond Ge.", "Our list of phases has no other structure of this formula, so none was compared."], "values": {"formation_energy_eV_per_atom": -0.082, "energy_above_hull_meV_per_atom": 81, "cohesive_energy_eV_per_atom": 4.48, "band_gap_eV": 0.0, "states_at_fermi_level_per_eV_per_atom": 0.77, "unenhanced_sommerfeld_coefficient_mJ_per_K2_per_mol_of_atoms": 1.8, "density_g_per_cm3": 9.33, "volume_Å3_per_atom": 11.0, "magnetic_order": "none", "dimensions_of_bonding": 3, "is_polar": false, "nearest_neighbours_Å": {"Ni–Cu": 2.48, "Ni–Ge": 2.48}, "neighbours": {"Ni1": "3 Cu (2 at 2.48 and 1 at 2.49 Å), 7 Ni at 2.48 to 2.53 Å and 2 Ge at 2.50 Å [cuboctahedron]", "Ni2": "3 Ge (2 at 2.48 and 1 at 2.50 Å), 7 Ni at 2.48 to 2.53 Å and 2 Cu at 2.49 Å [cuboctahedron]", "Cu": "10 Ni (4 at 2.48 and 6 at 2.49 Å) and 2 Ge at 2.53 Å [cuboctahedron]", "Ge": "10 Ni (4 at 2.48 and 6 at 2.50 Å) and 2 Cu at 2.53 Å [cuboctahedron]"}, "shortest_distances_of_other_pairs_Å": {"Cu–Cu": 3.5, "Ge–Ge": 3.5}, "lowest_mixture_of_other_formulas": [{"formula": "Ni3Ge", "space_group": "Pm-3m", "share_of_atoms": 0.667, "formation_energy_eV_per_atom": -0.244, "structure_is_from": "the Materials Project"}, {"formula": "Cu", "share_of_atoms": 0.167}, {"formula": "Ni", "share_of_atoms": 0.167}], "energy_above_that_mixture_meV_per_atom": 81}, "structure": {"cell": {"a": 7.855, "b": 3.497, "c": 5.053, "beta": 107.98}, "sites": [["Ni", "4i", 0.3338, 0, 0.1661], ["Ni", "4i", 0.3342, 0, 0.6676], ["Cu", "2a", 0, 0, 0], ["Ge", "2c", 0, 0, 0.5]], "relaxed_in": "r²SCAN", "before_relaxation": {"source": "a calculated one from the Alexandria database", "space_group": "C2/m", "cell": {"a": 7.96, "b": 3.538, "c": 5.117, "beta": 108.03}, "sites": [["Ni", "4i", 0.3339, 0, 0.1663], ["Ni", "4i", 0.3343, 0, 0.6672], ["Cu", "2a", 0, 0, 0], ["Ge", "2c", 0, 0, 0.5]]}}, "notes_on_the_results": {"notes": ["Weak moments appear on a coarse mesh of k-points, but not on the finest."]}, "run_times": {"relaxation_and_ground_state": ["The learned potential PET-OMat, first guess at the structure, which DFT may not use (6 atoms): 11 s on 4 vCPUs (Intel Xeon).", "r²SCAN single point, 10 runs (6 atoms): from 13 s (480 k-points, light settings) to 39 s (480 k-points, spin-polarised, light settings) on 4 vCPUs (Intel Xeon), summing to 4.2 min.", "r²SCAN single point, 4 runs (spin-polarised): from 15 s (12 atoms, 240 k-points, light settings) to 41 s (6 atoms, 1,470 k-points) on 16 vCPUs (Intel Xeon), summing to 1.8 min.", "r²SCAN relaxation, 2 runs (6 atoms): 24 s (1,470 k-points, 5 steps) and 37 s (576 k-points, spin-polarised, 6 steps) on 16 vCPUs (Intel Xeon).", "r²SCAN single point with band energies (6 atoms, 720 k-points, bands at 925 k-points): 26 s on 16 vCPUs (Intel Xeon).", "Together these used 70 vCPU-minutes."]}}